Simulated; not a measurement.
{"fragment": "CH2CN", "formula": "C2H2N", "face": "NiSi(111)", "about": "Part of a network of reactions for the thermal atomic layer deposition of NiSi on itself. The slab was cut from the crystal at rev-vdW-DF2's lattice (a = 5.156, b = 3.364, c = 5.600 Å), and is 8.2 Å thick, with its lowest 57% of atoms held and Ni and Si outermost. In rev-vdW-DF2 it had the lowest surface energy, by only 1 to 3%, of 39 endings of 9 low-index faces that aren't polar, each in its smallest cell, at chemical potentials midway between those of the film's equilibria with its two neighbouring solids. In rev-vdW-DF2's tests of this slab with Cl, CO and an adatom, a finer k-mesh than the energies' moved an energy of adsorption by up to 0.01 eV (0.8%), a wider cell (where the site was the same) by 0.009 eV (0.7%), and more held layers by 0.03 eV (2.3%), where the percentages are of those energies' mean size.", "method": "Plane-wave PAW DFT. rev-vdW-DF2 made the structures and vibrations, from starts that learned potentials proposed, and r²SCAN+rVV10, optB88-vdW and RPBE are single points on those structures. optB88-vdW is close kin to rev-vdW-DF2, so their agreement shows little, and RPBE has no dispersion, so it binds large fragments too weakly. A star marks what is adsorbed. Each fragment is alone in its cell on a clean face, where a film that grows is crowded and rough. Energies are electronic, with no zero-point energy unless they say so. The slab is Ni42Si48, with its lowest 51 atoms held, in a cell of 1.16 nm² by 22.5 Å, with a dipole correction. Its k-mesh is 2×2 shifted for structures and 3×3 shifted for energies, which are extrapolated from a Gaussian smearing of 0.2 eV. Each energy had a search for lower electronic states. rev-vdW-DF2's also tested for a magnet, and the other methods have spin only where it found one. Free molecules and solids were relaxed in rev-vdW-DF2 too, in cells and meshes of their own, and each method has one cutoff for them and the slab. Atoms count as bonded within 1.22 times the sum of their covalent radii plus 0.1 Å, and hollows of different stacking aren't told apart. Wavenumbers are with the slab held still, so by the reduced mass the stretch of a bond to one of its atoms is too low, by up to about half where that atom is much the lighter.", "search": "The learned potential PET-MAD relaxed 112 starts, which were made by docking it at random sites. It then tried 64 changes to the lowest. Another learned potential relaxed 144 more starts. DFT relaxed 3 of the proposed structures.", "known_errors": ["Against 9 binding energies of H, O and small molecules on Ru, Rh and Ir, derived from measurements, the mean absolute error was 0.33 eV (29% of the mean size) in rev-vdW-DF2, 0.49 (43%) in r²SCAN+rVV10, 0.33 (29%) in optB88-vdW and 0.29 (25%) in RPBE. In rev-vdW-DF2, all of them were too strong. RPBE's error is mostly that of NH₃ and two alkanes, which it binds too weakly or not at all. In rev-vdW-DF2, 7 differences between them of over 0.2 eV (0.61 on average) were 25% off, and 100% had the right sign. So rev-vdW-DF2 missed our pass mark (0.2 eV and 25%, with differences under 50% off and 85% right in sign). Trends between faces are barely tested. No measured case had a halogen, a precursor or a large ligand, or was on Mo or a compound.", "A random 75 early fragments were searched again, about three times as hard and from another seed. In rev-vdW-DF2 that found a state over 0.1 eV lower (3% of a mean formation energy) in 6 of them, by at most 0.8 eV. The larger ones among them had had about 50 to 65 starts on PET-MAD, where later ones have 112."], "first_starts_that_became_something_else_on_PET-MAD": {"cyclo[CCH2N]*": 1}, "formation_energy_eV": {"reaction": "2 CH4(g) + NH3(g) → CH2CN* + 4.5 H2(g)", "rev-vdW-DF2": 2.0, "r²SCAN+rVV10": 2.19, "optB88-vdW": 1.97, "RPBE": 3.11, "range": "1.14 eV, 49% of their mean size (0.22 eV without RPBE)", "signs": "agree"}, "in_rev-vdW-DF2": {"bonded": "C to 1 Ni; C to 1 Ni and 1 Si; N to 2 Si", "bonds_to_the_slab_Å": {"C1–Ni(s)": [2.15], "C4–Si(s)": [1.92], "C4–Ni(s)": [2.11], "N5–Si(s)": [1.78, 1.82]}, "own_bonds_Å": {"C1–H2": 1.09, "C1–H3": 1.09, "C1–C4": 1.4, "C4–N5": 1.42}, "bader_charge_e": -2.13, "bader_charges_e": {"C1": -0.12, "H2": 0.04, "H3": 0.06, "C4": -0.35, "N5": -1.76}, "work_function_eV": {"clean": 4.92, "with_it": 4.72}, "d_band_centre_of_the_bonded_atoms_when_clean_eV": -1.9, "largest_move_of_a_slab_atom_Å": 0.41, "wavenumbers_cm-1": "231 265 360 387 445 561 687 727 870 950 1098 1296 1447 3022 3106", "poses_and_their_eV_above_it_on_the_structures_mesh": [["C to 1 Ni; C to 1 Ni and 1 Si; N to 2 Si", 0.0], ["C to 1 Si (×2); N to 1 Ni and 1 Si", 0.11], ["C to 1 Si (×2); N to 1 Ni and 1 Si", 0.14]], "structure_Å": "C1 0.00 0.00 1.70; H2 -0.86 -0.56 2.08; H3 0.33 0.84 2.32; C4 0.91 -0.60 0.82; N5 2.18 0.00 0.64; Ni(s) -0.44 0.51 -0.34; Si(s) 0.53 -2.08 -0.35; Si(s) 1.87 1.48 -0.37; Si(s) 3.44 -0.84 -0.30"}, "run_times": ["a search for a fragment's poses with the learned potential PET-MAD (95 atoms): 642 s on 16 vCPUs (AMD EPYC).", "relaxations with a learned potential, and not DFT (95 atoms): 15 s on one shared H100.", "rev-vdW-DF2 relaxation of a slab, 4 runs (90 to 95 atoms): 40 to 88 s each on 16 vCPUs (AMD EPYC).", "rev-vdW-DF2 single point on a slab, with a search for lower electronic states, 3 runs (90 to 95 atoms): 17 to 288 s each on 16 vCPUs (AMD EPYC).", "r²SCAN+rVV10 single point on a slab, with a search for lower electronic states, 2 runs (90 to 95 atoms): 106 to 114 s each on 16 vCPUs (AMD EPYC).", "optB88-vdW single point on a slab, with a search for lower electronic states, 2 runs (90 to 95 atoms): 37 to 71 s each on 16 vCPUs (AMD EPYC).", "RPBE single point on a slab, with a search for lower electronic states, 2 runs (90 to 95 atoms): 27 to 51 s each on 16 vCPUs (AMD EPYC).", "rev-vdW-DF2 force constants of an adsorbate by finite differences in the DFT code (95 atoms): 458 s on 16 vCPUs (AMD EPYC)."]}